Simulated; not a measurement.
{"formula": "CaBi2O5", "space_group": "Pbca", "property": "band gap", "method": {"name": "HSE06, without phonons or spin–orbit coupling, but for the values that name the coupling", "program": "dft", "known_error": "In our tests on 150 semiconductors to which it gave 1 to 4 eV, HSE06 missed the measured gap by 0.3 eV on average, and was up to about 1 eV too narrow in ionic ones."}, "notes": ["The change that spin–orbit coupling makes to the gap is from HSE06 made self-consistent with it."], "caution": "The crystal's structure or ground state is in some doubt; see the notes after the results.", "structure": {"cell": {"a": 5.641, "b": 16.486, "c": 10.571}, "sites": [["Ca", "8c", 0.0061, 0.0918, 0.1449], ["Bi", "8c", 0.0255, 0.7606, 0.147], ["Bi", "8c", 0.0543, 0.5613, 0.8767], ["O", "8c", 0.0915, 0.1707, 0.6915], ["O", "8c", 0.219, 0.0049, 0.7309], ["O", "8c", 0.1579, 0.0544, 0.4594], ["O", "8c", 0.2516, 0.6851, 0.2688], ["O", "8c", 0.3192, 0.6258, 0.9592]], "relaxed_in": "r²SCAN", "starting_structure": "a calculated one from the Materials Project"}, "values": {"band_gap_eV": 1.68, "gap_type": "direct", "valence_top_at": "Γ", "conduction_bottom_at": "Γ", "least_direct_gap_eV": 1.68, "band_gap_with_spin_orbit_eV": 1.7, "least_direct_gap_with_spin_orbit_eV": 1.7}, "ground_state": {"method": "r²SCAN", "program": "dft", "energy_above_hull_meV_per_atom": 8, "band_gap_eV": 1.03, "band_gap_with_spin_orbit_eV": 1.05, "magnetic_order": "none"}, "notes_on_the_results": {"notes": ["The remaining notes are on the crystal's structure and ground state.", "The crystal's relaxation moved far from the starting structure."]}, "run_times": {"this_property": ["HSE06 single point with band energies (64 atoms, 6 k-points, bands at 6 k-points): 72 s on 32 vCPUs (AMD EPYC).", "HSE06 single point (64 atoms, 6 k-points): 27 s on 32 vCPUs (AMD EPYC).", "HSE06+SOC single point (64 atoms, 6 k-points): 3.7 min on 32 vCPUs (AMD EPYC).", "Together these used 2.9 vCPU-hours."]}}